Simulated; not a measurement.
{"formula": "CsSnI3", "space_group": "Pnma", "property": "relaxed structure and ground state", "method": {"name": "B3LYP", "program": "dft", "in_general": "The crystal is relaxed with density functional theory in a plane-wave PAW code, using B3LYP, a hybrid functional that was fitted to molecules, with a fifth of exact exchange, with spin. DFT starts from a learned potential's guess (PET-MAD or PET-OMat) where that lies near the starting structure, and from the starting structure too where the guess goes far. A few collinear magnetic orders are tried wherever a moment survives, and the relaxation keeps the starting symmetry unless such an order lowers it. All this is at 0 K, for perfectly ordered crystals, without zero-point energy, spin–orbit coupling, a Hubbard U or long-range dispersion forces. Here r²SCAN relaxes each crystal first and searches its magnetic orders. B3LYP then relaxes it again on a coarser k-mesh, and its energy is corrected to the usual mesh by the change that r²SCAN shows between the two. In HSE06, where we tested it, that leaves an error of about 2 meV per atom in an insulator, and up to 20 in a metal. Where both functionals give a crystal no moments and a gap of over 0.15 eV, and r²SCAN shows that the coarser mesh displaces its structure, that is corrected in the same way.", "caveats": ["Spin–orbit coupling, which is left out, may narrow this gap. In our tests on 207 iodides, pooled over methods from PBE and r²SCAN to hybrids and G₀W₀, it took 0.2 eV off the gap in the median, and up to 0.5.", "Two forms have this group. This is the yellow one, and the black perovskite is calculated apart."]}, "structure": {"cell": {"a": 11.448, "b": 4.901, "c": 18.129}, "sites": [["Cs", "4c", 0.065, 0.25, 0.1708], ["Sn", "4c", 0.3356, 0.25, 0.9387], ["I", "4c", 0.2156, 0.25, 0.7901], ["I", "4c", 0.3311, 0.25, 0.503], ["I", "4c", 0.491, 0.25, 0.1108]], "relaxed_in": "B3LYP", "starting_structure": "a measured one from the Crystallography Open Database", "before_relaxation": {"space_group": "Pnma", "cell": {"a": 10.349, "b": 4.763, "c": 17.684}, "sites": [["Cs", "4c", 0.0862, 0.25, 0.1696], ["Sn", "4c", 0.343, 0.25, 0.937], ["I", "4c", 0.204, 0.25, 0.7913], ["I", "4c", 0.3334, 0.25, 0.4993], ["I", "4c", 0.4694, 0.25, 0.1182]]}}, "values": {"volume_Å3_per_atom": 50.86, "density_g_per_cm3": 4.13, "formation_energy_eV_per_atom": -1.069, "band_gap_eV": 3.24, "least_direct_gap_eV": 3.34, "magnetic_order": "none"}, "measured": ["Measured at 300 K: a = 10.349 Å, b = 4.763 Å and c = 17.684 Å (Chung et al., Journal of the American Chemical Society, 2012; COD 4117956). The relaxed volume is 16.7% larger. In the measured cell, the relaxed fractional coordinates put every atom within 0.26 Å of its measured place."], "notes_on_the_results": {"notes": ["Relaxed CsSnI₃: space group Pnma, 20 atoms in the primitive cell, 50.86 Å³ per atom, 4.13 g/cm³", "Neighbours: Cs has 8 I at 4.05 to 4.14 Å. Sn has 6 I at 3.02 to 3.59 Å [SnI₆ octahedron, uneven bonds, angles 84 to 97°]. I1 has 1 Sn at 3.02 Å and 4 Cs (2 at 4.10 and 2 at 4.12 Å). I2 has 2 Sn at 3.32 Å (95° apart) and 3 Cs (2 at 4.08 and 1 at 4.14 Å). I3 has 3 Sn (2 at 3.28 and 1 at 3.59 Å) and 1 Cs at 4.05 Å.", "Formation energy: −1.069 eV per atom, from bcc Cs (space group Im-3m), grey Sn (space group Fd-3m) and solid I₂ (space group Cmce).", "Magnetism: no moments.", "r²SCAN had relaxed the crystal to 45.45 Å³ per atom.", "Band gap (B3LYP): 3.24 eV, indirect, from a point near k = (0, 0.29, 0) to the zone-boundary point k = (0.5, 0, 0.5). The least direct gap is 3.34 eV, at a point near k = (0.39, 0, 0). Spin–orbit coupling, which is left out, may narrow this gap. In our tests on 207 iodides, pooled over methods from PBE and r²SCAN to hybrids and G₀W₀, it took 0.2 eV off the gap in the median, and up to 0.5. On this structure r²SCAN's gap is 2.44 eV, and its least direct gap is 2.55 eV. Here k is in the reciprocal axes of the conventional cell."]}, "run_times": {"this_calculation": ["r²SCAN single point, 2 runs (20 atoms): 19 s (6 k-points) and 85 s (12 k-points, spin-polarised) on 4 vCPUs (Intel Xeon).", "r²SCAN single point (20 atoms, 42 k-points): 23 s on 16 vCPUs (AMD EPYC).", "r²SCAN relaxation, 2 runs (20 atoms): 18 s (48 k-points, 2 steps) and 26 s (12 k-points, 7 steps) on 16 vCPUs (Intel Xeon).", "B3LYP relaxation, 2 runs (20 atoms): 63 s (6 k-points, 2 steps) and 4.0 min (8 k-points, 8 steps) on 32 vCPUs (Intel Xeon).", "r²SCAN single point with band energies, 3 runs (20 atoms, 12 k-points): from 19 s (bands at 30 k-points) to 1.9 min (bands at 35 k-points) on 16 vCPUs, summing to 3.4 min.", "B3LYP single point with band energies (20 atoms, 6 k-points, bands at 4 k-points): 44 s on 32 vCPUs (AMD EPYC).", "Together these used 4.4 vCPU-hours."]}}